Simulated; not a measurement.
{"formula": "InSiAs", "space_group": "Imm2", "property": "electric field gradients and quadrupole couplings", "method": {"name": "r²SCAN+rVV10", "program": "dft", "known_error": "In our tests on 74 crystals, 83 quadrupole couplings of various elements lay typically 10% from the measured ones, and within 25% four times in five, though small ones can be far off."}, "notes": ["The gradients are for atoms at rest. Vzz is the tensor's principal value of largest size. A coupling is the size of eQVzz/h, for the isotope's tabulated quadrupole moment Q (Stone, IAEA, INDC(NDS)-0833, 2021). A site's number counts its element's sites in the structure's order.", "Spin–orbit coupling is left out, which can move the gradients at and beside In. In our tests it moved some heavy elements' by next to nothing, and Bi's in Bi₂Se₃ by over half."], "caution": "Some of these results are doubtful; see the notes after them.", "values": {"sites": {"In": {"Vzz_1e21_V_per_m2": -10.9, "asymmetry": 0.14, "isotope": "115In", "quadrupole_coupling_size_MHz": 204, "highest_NQR_line_MHz": 34.0}, "Si1": {"Vzz_1e21_V_per_m2": -0.8, "asymmetry": 0.96}, "Si2": {"Vzz_1e21_V_per_m2": -2.31, "asymmetry": 0.6}, "As": {"Vzz_1e21_V_per_m2": 6.97, "asymmetry": 0.68, "Vzz_axis": "towards a neighbouring Si", "isotope": "75As", "quadrupole_coupling_size_MHz": 52.4, "highest_NQR_line_MHz": 28.1}}}, "structure": {"cell": {"a": 4.079, "b": 12.426, "c": 5.942}, "sites": [["In", "4d", 0, 0.1576, 0], ["Si", "2a", 0, 0, 0.2834], ["Si", "2b", 0, 0.5, 0.9952], ["As", "4d", 0, 0.3431, 0.2215]], "relaxed_in": "r²SCAN+rVV10", "starting_structure": "a calculated one from the Alexandria database"}, "ground_state": {"method": "r²SCAN+rVV10", "program": "dft", "energy_above_hull_meV_per_atom": 93, "magnetic_order": "none"}, "notes_on_the_results": {"notes": ["By Löwdin's projections, As's p orbital along the axis of Vzz holds 1.12 electrons, and the two across it 1.29 each on average. These counts move charge from anions to cations, so they compare only between sites with like neighbours, and to about 0.03 electron. In our tests an imbalance of under 0.2 electron followed the gradient poorly.", "Where the asymmetry is near 1, Vzz's sign and axis say little.", "The remaining notes are on the crystal's structure and ground state.", "At its size, the gap in r²SCAN+rVV10 is typically 20 to 40% too narrow, by our tests, and can be under half the real one."]}, "run_times": {"this_property": ["r²SCAN+rVV10 single point with electric field gradients (6 atoms, 243 k-points): 18 s on 4 vCPUs (AMD EPYC).", "r²SCAN+rVV10 single point (6 atoms, 243 k-points): 20 s on 4 vCPUs (AMD EPYC).", "Together these used 2.5 vCPU-minutes."]}}